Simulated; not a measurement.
{"formula": "TlBr", "space_group": "Pm-3m", "property": "the elastic constants, and the bulk, shear and Young's moduli", "method": {"name": "small strains, starting from the crystal as relaxed in optB86b-vdW", "program": "VASP 6.6.1", "run_in": "optB86b-vdW", "as_run": ["VASP strained the relaxed crystal, in optB86b-vdW."], "in_general": "The cell is strained slightly along each independent direction, its atoms are relaxed, and the elastic constants are read from the stresses, in the ground state's own method and magnetic order. The moduli are Hill's means for a dense polycrystal at 0 K. They say how a perfect crystal gives at first, and nothing of when it yields or breaks. Our DFT code, VASP or ABINIT gives the forces and stresses, and our own scripts fit the constants to them. Outside our DFT code they also relax the atoms, and they correct VASP's stress for its cutoff."}, "notes": ["VASP strained the relaxed crystal, in optB86b-vdW."], "structure": {"cell": {"a": 3.963}, "sites": [["Tl", "1a", 0, 0, 0], ["Br", "1b", 0.5, 0.5, 0.5]], "relaxed_in": "optB86b-vdW", "starting_structure": "a measured one from the Crystallography Open Database"}, "values": {"bulk_modulus_in_GPa": 25, "shear_modulus_in_GPa": 11, "Young's_modulus_in_GPa": 29}, "notes_on_the_results": {"notes": ["Elastic constants in GPa (atoms relaxed under strains of about 1%): C₁₁ = 42.4, C₁₂ = 16.9, C₄₄ = 10.4.", "A polycrystal, by Hill's mean: bulk modulus 25.4 GPa, shear modulus 11.3 GPa, Young's modulus 29.4 GPa, Poisson's ratio 0.31."]}, "run_times": {"this_calculation": ["The learned potential PET-OMat, finite-difference Hessian to precondition DFT's relaxation, 2 runs (2 atoms): 1 s each on 4 vCPUs (AMD EPYC).", "VASP, optB86b-vdW relaxation in a fixed cell for the elastic constants, 2 runs (2 atoms, 250 k-points, 1 step): 16 to 27 s each on 16 vCPUs.", "Together these used 12 vCPU-minutes."]}}